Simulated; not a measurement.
{"material": "PdGa on O-terminated diamond(111)", "family": "contacts to diamond", "design": {"semiconductor": "diamond", "face": "(111)", "contact": "PdGa", "termination": "O"}, "name": "PdGa on O-terminated diamond(111)", "semiconductor": "diamond", "semiconductor_face": "(111)", "contact": "PdGa", "contact_structure": "relaxed from COD 8103055", "contact_space_group": "P2_13", "spin": "none, so any magnetic order is left out", "terminating_element": "O", "segregated_element": null, "method": "Periodic cells of alternating semiconductor and contact, each with two interfaces and its own orientation of the contact, which takes the strain. The learned potential PET-MAD chose each cell's endings and arrangement. Our DFT code then relaxed all but the semiconductor's middle in r²SCAN (PAW, 480 eV). A barrier joins r²SCAN's Fermi level to the bulk's HSE06 band edges through the electrostatic potential in that middle, with spin–orbit coupling in the valence edge. It and the interface energy are means of the cell's two interfaces. The interface energy is against the bulk semiconductor and the strained contact, whose strain energy is the learned potential's, at the chemical potentials given, which are in the middle of any range that is left free, and against the pure element for any added atoms. That with no reservoir has each cell at the potentials that favour it least, of those that the two crystals allow. A relaxation has settled once its forces are under 0.12 eV/Å and the next step promises under 0.03 eV, or once they are under 0.35 eV/Å and two steps have gained under 0.03 eV.", "check_against_measurements": {"summary": "This method failed its comparison with measurements on such contacts. Against published hole barriers of 38 contacts on bare or terminated diamond, it was 0.62 eV off (root mean square), and 0.31 eV too high on average. The difference between two contacts or terminations was 0.66 eV off, which ties with the 0.67 eV of predicting none. Compounds and interface energies are unchecked. That comparison came before terminated faces were made to keep their order, and a rerun of most of those cases was no better. The calculated gap is 5.30 eV, against a measured 5.47 (as quoted by Baumann and Nemanich, Journal of Applied Physics 83, 2072, 1998). So these values are this method's, and aren't known to be a real contact's.", "properties": {}}, "notes": ["the interface energy includes the added atoms' binding, against their own gas or crystal, so it can be negative", "every interface is clean and at 0 K; the search lets the outer 3 to 4 Å of each crystal mix, which for a reactive metal can take up most or all of the contact, as that may be only 11 Å thick", "the search is short and can miss the lowest arrangement, and the barriers have no image lowering or band bending", "the k-mesh is shifted to leave out the zone's centre, so states at a band's very edge aren't sampled; a negative barrier means that the Fermi level lies in the band, and its size is rough", "VASP supplied the band edges' small steps from the k-mesh to the true extrema, and the spin–orbit shift", "each face has one terminating atom for each of its outer atoms, and the search favoured arrangements that keep that layer on it under the contact"], "electron_barrier_eV": 4.23, "hole_barrier_eV": 1.06, "hse06_band_gap_eV": 5.3, "interface_energy_J_per_m2": -2.84, "interface_energy_with_no_reservoir_J_per_m2": -2.29, "values_are": "means over the cells", "cells_without_a_result": 0, "barrier_standard_error_eV": 0.3, "barrier_standard_error_is": "from the 0.52 eV by which such a contact's cells usually scatter", "chemical_potentials_against_the_elements_eV": {"C": 0.0, "Pd": -0.66, "Ga": -0.66}, "cells": [{"contact_face": "(111)", "contact_strains_percent": [-4.0, -4.0], "area_angstrom2": 38.4, "formula": "C154Ga20O14Pd16", "electron_barrier_eV": 4.24, "hole_barrier_eV": 1.05, "interface_energy_J_per_m2": -2.88, "k_mesh": [6, 6, 1], "largest_force_eV_per_angstrom": 0.191, "relaxation_settled": true, "thickest_mixed_layer_angstrom": 0.0, "contact_atoms": 36, "contact_atoms_over_3.6_angstrom_from_the_semiconductors": 28, "structure_from_the_learned_potential": {"lattice_angstrom": [[-1.259, 6.541, 0.0], [-5.035, -4.361, 0.0], [-0.503, 0.937, 39.082]], "species": ["Ga", "Ga", "Ga", "Pd", "Pd", "Pd", "Pd", "Ga", "Ga", "Ga", "Ga", "O", "O", "O", "O", "O", "O", "O", "C", "C", "C", "C", "C", "C", "C", "C", "C", "C", "C", "C", "C", "C", "C", "C", "C", "C", "C", "C", "C", "C", "C", "C", "C", "C", "C", "C", "C", "C", "C", "C", "C", "C", "C", "C", "C", "C", "C", "C", "C", "C", "C", "C", "C", "C", "C", "C", "C", "C", "C", "C", "C", "C", "C", "C", "C", "C", "C", "C", "C", "C", "C", "C", "C", "C", "C", "C", "C", "C", "C", "C", "C", "C", "C", "C", "C", "C", "C", "C", "C", "C", "C", "C", "C", "C", "C", "C", "C", "C", "C", "C", "C", "C", "C", "C", "C", "C", "C", "C", "C", "C", "C", "C", "C", "C", "C", "C", "C", "C", "C", "C", "C", "C", "C", "C", "C", "C", "C", "C", "C", "C", "C", "C", "C", "C", "C", "C", "C", "C", "C", "C", "C", "C", "C", "C", "C", "C", "C", "C", "C", "C", "C", "C", "C", "C", "C", "C", "C", "C", "C", "C", "C", "C", "O", "O", "O", "O", "O", "O", "O", "Ga", "Ga", "Ga", "Ga", "Pd", "Pd", "Pd", "Pd", "Ga", "Ga", "Ga", "Ga", "Pd", "Pd", "Pd", "Ga", "Pd", "Ga", "Ga", "Ga", "Pd", "Pd", "Pd", "Ga", "Pd"], "cartesian_positions_angstrom": [[-3.493, -2.252, -16.299], [-1.817, 5.288, -16.276], [-2.391, 2.24, -16.271], [-5.397, -0.909, -15.347], [-2.598, -0.043, -15.236], [-4.75, 1.901, -15.231], [-3.023, 3.936, -14.595], [-3.761, 0.693, -13.128], [-1.316, -0.679, -13.057], [-5.009, 3.155, -13.058], [-1.192, 3.367, -13.0], [-6.255, 2.176, -11.97], [-3.746, 2.21, -11.963], [-5.06, 0.027, -11.945], [-2.521, 4.327, -11.932], [-3.796, -2.024, -11.92], [-1.247, 2.009, -11.882], [-2.54, 0.006, -11.886], [-3.779, -2.162, -10.552], [0.001, 0.001, -10.546], [-3.775, 2.187, -10.551], [-5.037, 0.002, -10.534], [-1.258, 2.163, -10.528], [-2.516, 4.36, -10.525], [-2.52, 0.003, -10.502], [-5.037, 2.913, -10.037], [-1.258, 5.089, -10.019], [-2.519, 2.908, -10.016], [-3.779, 0.732, -10.017], [-5.036, -1.45, -10.009], [-2.515, -1.452, -10.0], [-1.256, 0.723, -9.995], [-1.256, 5.091, -8.475], [-5.036, 2.911, -8.486], [-2.517, 2.907, -8.476], [-3.778, 0.73, -8.475], [-5.037, -1.45, -8.474], [-2.518, -1.459, -8.468], [-1.255, 0.723, -8.465], [-3.776, 3.631, -7.96], [-5.032, -2.906, -7.955], [-2.517, 1.455, -7.954], [-3.776, -0.726, -7.955], [-5.035, 1.459, -7.958], [-1.259, 3.637, -7.957], [-1.259, -0.73, -7.954], [-2.513, 1.45, -6.417], [-3.779, 3.632, -6.421], [-3.773, -0.728, -6.416], [-1.258, -0.731, -6.417], [-1.257, 3.633, -6.418], [-5.034, -2.91, -6.416], [-5.034, 1.452, -6.416], [-5.033, -0.002, -5.906], [-2.517, 4.356, -5.905], [-2.515, -0.001, -5.9], [-1.257, 2.18, -5.906], [-3.777, -2.184, -5.902], [-3.773, 2.177, -5.907], [-1.258, 6.537, -5.904], [-5.035, -0.003, -4.368], [-2.514, 0.0, -4.363], [-3.776, -2.184, -4.362], [-2.518, 4.357, -4.365], [-1.257, 2.178, -4.366], [0.0, -0.001, -4.362], [-3.775, 2.178, -4.367], [-5.034, -1.456, -3.85], [-1.257, 5.084, -3.851], [-3.775, 0.724, -3.853], [-5.034, 2.903, -3.85], [-1.257, 0.726, -3.847], [-2.516, 2.904, -3.851], [-2.518, -1.454, -3.85], [-5.036, -1.454, -2.313], [-1.259, 5.088, -2.313], [-3.777, 0.727, -2.313], [-5.036, 2.907, -2.313], [-1.259, 0.727, -2.313], [-2.518, 2.907, -2.313], [-2.518, -1.454, -2.313], [-3.777, -0.727, -1.799], [-5.036, 1.454, -1.799], [-2.518, 1.454, -1.799], [-3.777, 3.634, -1.799], [-5.036, -2.907, -1.799], [-1.259, 3.634, -1.799], [-1.259, -0.727, -1.799], [-3.777, -0.727, -0.257], [-5.036, 1.454, -0.257], [-2.518, 1.454, -0.257], [-3.777, 3.634, -0.257], [-5.036, -2.907, -0.257], [-1.259, 3.634, -0.257], [-1.259, -0.727, -0.257], [-2.518, 0.0, 0.257], [-3.777, 2.18, 0.257], [-1.259, 2.18, 0.257], [-2.518, 4.361, 0.257], [-3.777, -2.18, 0.257], [-5.036, 0.0, 0.257], [-1.259, 6.541, 0.257], [-2.518, 0.0, 1.799], [-3.777, 2.18, 1.799], [-1.259, 2.18, 1.799], [-2.518, 4.361, 1.799], [-3.777, -2.18, 1.799], [-5.036, 0.0, 1.799], [-1.259, 6.541, 1.799], [-1.259, 0.727, 2.313], [-2.518, 2.907, 2.313], [-5.036, -1.454, 2.313], [-1.259, 5.088, 2.313], [-2.518, -1.454, 2.313], [-3.777, 0.727, 2.313], [-5.036, 2.907, 2.313], [-1.257, 0.729, 3.851], [-2.519, 2.908, 3.85], [-5.035, -1.452, 3.85], [-1.259, 5.088, 3.851], [-2.517, -1.453, 3.851], [-3.775, 0.726, 3.851], [-5.034, 2.907, 3.851], [-5.034, 1.453, 4.363], [-1.258, -0.724, 4.362], [-2.517, 1.455, 4.364], [-3.777, 3.635, 4.367], [-5.034, -2.906, 4.364], [-3.776, -0.728, 4.365], [-1.259, 3.634, 4.362], [-5.033, 1.453, 5.901], [-2.517, 1.453, 5.903], [-3.776, 3.635, 5.907], [-5.034, -2.907, 5.904], [-1.258, -0.723, 5.901], [-3.777, -0.726, 5.904], [-1.26, 3.634, 5.901], [-6.29, 2.18, 6.415], [-2.517, 4.365, 6.414], [-2.517, -0.0, 6.418], [-5.038, -0.001, 6.416], [-1.258, 2.181, 6.417], [-3.776, -2.179, 6.418], [-3.776, 2.179, 6.416], [-2.52, 4.363, 7.948], [-0.002, 0.004, 7.954], [-2.517, 0.0, 7.956], [-5.038, -0.002, 7.955], [-3.777, 2.181, 7.953], [-3.776, -2.183, 7.958], [-1.259, 2.18, 7.955], [-2.521, 2.912, 8.463], [-1.265, 5.092, 8.466], [-3.776, 0.725, 8.469], [-2.517, -1.454, 8.473], [-5.033, -1.458, 8.475], [-5.035, 2.904, 8.48], [-1.259, 0.729, 8.476], [-2.522, 2.912, 9.991], [-1.265, 5.09, 9.999], [-3.777, 0.724, 10.002], [-2.518, -1.452, 10.017], [-5.034, -1.455, 10.02], [-1.26, 0.728, 10.017], [-5.036, 2.905, 10.03], [-1.263, 3.635, 10.501], [-3.776, -0.726, 10.53], [-2.521, 1.473, 10.528], [-1.264, -0.718, 10.535], [-5.034, 1.435, 10.535], [-3.775, 3.636, 10.541], [-5.037, -2.914, 10.547], [-2.525, 1.618, 11.89], [-1.258, 3.633, 11.89], [-5.039, 1.285, 11.897], [-3.751, -0.751, 11.941], [-1.242, -0.664, 11.948], [-3.794, 3.652, 11.958], [-5.044, -2.957, 11.965], [-2.59, 0.256, 13.017], [-4.978, 2.636, 13.037], [-2.465, 4.389, 13.074], [-5.064, -1.44, 13.078], [-3.99, 1.302, 15.046], [-1.14, 3.848, 15.115], [-4.158, -2.716, 15.133], [-2.025, -0.919, 15.171], [-1.53, 1.475, 15.411], [-4.083, -0.543, 16.803], [-3.439, 3.151, 16.66], [-1.147, 5.956, 16.711], [-1.365, 3.622, 17.922], [-4.337, -2.786, 17.932], [-2.118, 0.789, 17.745], [-2.179, -1.603, 18.758], [-4.702, 1.241, 19.009], [-0.413, 0.368, 19.831], [-4.869, -1.118, 19.901], [-2.582, 2.289, 19.796], [-2.704, -0.066, 20.821], [-1.85, 4.511, 20.816], [-3.327, -2.898, 20.824], [-4.723, 1.257, 21.749], [-0.966, 1.955, 21.899]]}, "structure_relaxed_in_r2scan": {"lattice_angstrom": [[-1.259, 6.541, 0.0], [-5.035, -4.361, 0.0], [-0.464, 0.839, 39.167]], "species": ["Ga", "Ga", "Ga", "Pd", "Pd", "Pd", "Pd", "Ga", "Ga", "Ga", "Ga", "O", "O", "O", "O", "O", "O", "O", "C", "C", "C", "C", "C", "C", "C", "C", "C", "C", "C", "C", "C", "C", "C", "C", "C", "C", "C", "C", "C", "C", "C", "C", "C", "C", "C", "C", "C", "C", "C", "C", "C", "C", "C", "C", "C", "C", "C", "C", "C", "C", "C", "C", "C", "C", "C", "C", "C", "C", "C", "C", "C", "C", "C", "C", "C", "C", "C", "C", "C", "C", "C", "C", "C", "C", "C", "C", "C", "C", "C", "C", "C", "C", "C", "C", "C", "C", "C", "C", "C", "C", "C", "C", "C", "C", "C", "C", "C", "C", "C", "C", "C", "C", "C", "C", "C", "C", "C", "C", "C", "C", "C", "C", "C", "C", "C", "C", "C", "C", "C", "C", "C", "C", "C", "C", "C", "C", "C", "C", "C", "C", "C", "C", "C", "C", "C", "C", "C", "C", "C", "C", "C", "C", "C", "C", "C", "C", "C", "C", "C", "C", "C", "C", "C", "C", "C", "C", "C", "C", "C", "C", "C", "C", "O", "O", "O", "O", "O", "O", "O", "Ga", "Ga", "Ga", "Ga", "Pd", "Pd", "Pd", "Pd", "Ga", "Ga", "Ga", "Ga", "Pd", "Pd", "Pd", "Ga", "Pd", "Ga", "Ga", "Ga", "Pd", "Pd", "Pd", "Ga", "Pd"], "cartesian_positions_angstrom": [[-3.457, -2.173, -16.377], [-1.802, 5.339, -16.372], [-2.42, 2.306, -16.383], [-5.404, -0.848, -15.379], [-2.554, 0.013, -15.238], [-4.748, 1.969, -15.261], [-3.015, 3.978, -14.634], [-3.779, 0.676, -13.136], [-1.333, -0.675, -13.06], [-4.972, 3.137, -13.058], [-1.214, 3.361, -13.019], [-6.254, 2.167, -11.984], [-3.738, 2.194, -11.958], [-5.076, 0.014, -11.951], [-2.533, 4.319, -11.934], [-3.799, -2.04, -11.923], [-1.262, 2.003, -11.898], [-2.552, 0.001, -11.887], [-3.781, -2.178, -10.558], [0.0, -0.011, -10.56], [-3.773, 2.17, -10.552], [-5.041, -0.012, -10.544], [-1.257, 2.152, -10.545], [-2.517, 4.347, -10.535], [-2.521, -0.006, -10.507], [-5.04, 2.902, -10.044], [-1.261, 5.084, -10.025], [-2.521, 2.898, -10.022], [-3.783, 0.721, -10.024], [-5.04, -1.459, -10.015], [-2.52, -1.459, -10.011], [-1.256, 0.72, -10.006], [-1.258, 5.081, -8.479], [-5.033, 2.902, -8.49], [-2.521, 2.9, -8.481], [-3.78, 0.721, -8.483], [-5.036, -1.46, -8.478], [-2.514, -1.461, -8.476], [-1.258, 0.718, -8.473], [-3.778, 3.629, -7.964], [-5.033, -2.915, -7.968], [-2.521, 1.448, -7.964], [-3.776, -0.732, -7.963], [-5.035, 1.451, -7.968], [-1.261, 3.626, -7.967], [-1.255, -0.731, -7.96], [-2.522, 1.453, -6.424], [-3.78, 3.632, -6.424], [-3.778, -0.728, -6.423], [-1.258, -0.728, -6.422], [-1.264, 3.634, -6.425], [-5.035, -2.909, -6.426], [-5.036, 1.451, -6.424], [-5.038, -0.003, -5.91], [-2.522, 4.36, -5.909], [-2.517, -0.001, -5.91], [-1.26, 2.179, -5.913], [-3.778, -2.182, -5.909], [-3.78, 2.182, -5.908], [-1.258, 6.541, -5.909], [-5.036, 0.0, -4.369], [-2.519, -0.0, -4.369], [-3.778, -2.178, -4.369], [-2.518, 4.361, -4.369], [-1.262, 2.181, -4.371], [0.002, -0.001, -4.368], [-3.776, 2.18, -4.368], [-5.037, -1.454, -3.856], [-1.259, 5.087, -3.854], [-3.777, 0.727, -3.854], [-5.033, 2.91, -3.856], [-1.258, 0.727, -3.857], [-2.518, 2.909, -3.854], [-2.518, -1.454, -3.855], [-5.036, -1.454, -2.313], [-1.259, 5.088, -2.313], [-3.777, 0.727, -2.313], [-5.036, 2.907, -2.313], [-1.259, 0.727, -2.313], [-2.518, 2.907, -2.313], [-2.518, -1.454, -2.313], [-3.777, -0.727, -1.799], [-5.036, 1.454, -1.799], [-2.518, 1.454, -1.799], [-3.777, 3.634, -1.799], [-5.036, -2.907, -1.799], [-1.259, 3.634, -1.799], [-1.259, -0.727, -1.799], [-3.777, -0.727, -0.257], [-5.036, 1.454, -0.257], [-2.518, 1.454, -0.257], [-3.777, 3.634, -0.257], [-5.036, -2.907, -0.257], [-1.259, 3.634, -0.257], [-1.259, -0.727, -0.257], [-2.518, 0.0, 0.257], [-3.777, 2.18, 0.257], [-1.259, 2.18, 0.257], [-2.518, 4.361, 0.257], [-3.777, -2.18, 0.257], [-5.036, 0.0, 0.257], [-1.259, 6.541, 0.257], [-2.518, 0.0, 1.799], [-3.777, 2.18, 1.799], [-1.259, 2.18, 1.799], [-2.518, 4.361, 1.799], [-3.777, -2.18, 1.799], [-5.036, 0.0, 1.799], [-1.259, 6.541, 1.799], [-1.259, 0.727, 2.313], [-2.518, 2.907, 2.313], [-5.036, -1.454, 2.313], [-1.259, 5.088, 2.313], [-2.518, -1.454, 2.313], [-3.777, 0.727, 2.313], [-5.036, 2.907, 2.313], [-1.259, 0.727, 3.856], [-2.516, 2.909, 3.856], [-5.033, -1.454, 3.855], [-1.258, 5.088, 3.856], [-2.517, -1.454, 3.855], [-3.777, 0.727, 3.855], [-5.037, 2.908, 3.856], [-5.034, 1.454, 4.37], [-1.258, -0.726, 4.37], [-2.517, 1.454, 4.368], [-3.777, 3.634, 4.37], [-5.036, -2.906, 4.371], [-3.774, -0.726, 4.37], [-1.256, 3.634, 4.371], [-5.039, 1.455, 5.911], [-2.518, 1.456, 5.911], [-3.777, 3.634, 5.911], [-5.032, -2.905, 5.912], [-1.258, -0.729, 5.91], [-3.775, -0.725, 5.911], [-1.256, 3.636, 5.912], [-6.296, 2.184, 6.426], [-2.518, 4.36, 6.425], [-2.514, 0.001, 6.424], [-5.032, 0.001, 6.428], [-1.257, 2.182, 6.425], [-3.774, -2.177, 6.427], [-3.78, 2.18, 6.425], [-2.519, 4.362, 7.962], [-0.003, 0.005, 7.968], [-2.515, 0.004, 7.965], [-5.035, 0.003, 7.97], [-3.78, 2.183, 7.966], [-3.774, -2.178, 7.971], [-1.255, 2.185, 7.967], [-2.521, 2.911, 8.474], [-1.264, 5.092, 8.476], [-3.773, 0.728, 8.48], [-2.516, -1.448, 8.482], [-5.03, -1.452, 8.488], [-5.036, 2.911, 8.489], [-1.26, 0.735, 8.486], [-2.524, 2.913, 10.005], [-1.263, 5.09, 10.008], [-3.776, 0.73, 10.016], [-2.515, -1.452, 10.031], [-5.035, -1.453, 10.037], [-1.257, 0.734, 10.026], [-5.033, 2.907, 10.038], [-1.267, 3.64, 10.513], [-3.774, -0.718, 10.547], [-2.522, 1.479, 10.542], [-1.26, -0.71, 10.542], [-5.04, 1.445, 10.542], [-3.779, 3.641, 10.554], [-5.033, -2.91, 10.553], [-2.521, 1.617, 11.898], [-1.269, 3.635, 11.9], [-5.038, 1.296, 11.895], [-3.752, -0.745, 11.963], [-1.25, -0.654, 11.946], [-3.805, 3.657, 11.967], [-5.047, -2.962, 11.962], [-2.586, 0.271, 13.037], [-4.982, 2.629, 13.053], [-2.478, 4.402, 13.078], [-5.082, -1.457, 13.072], [-4.031, 1.314, 15.091], [-1.135, 3.846, 15.133], [-4.172, -2.652, 15.127], [-1.971, -0.897, 15.165], [-1.546, 1.482, 15.4], [-4.084, -0.544, 16.82], [-3.424, 3.249, 16.591], [-1.132, 5.964, 16.745], [-1.368, 3.628, 17.923], [-4.3, -2.784, 17.929], [-2.105, 0.774, 17.714], [-2.187, -1.618, 18.801], [-4.654, 1.209, 19.056], [-0.4, 0.345, 19.798], [-4.847, -1.14, 19.929], [-2.528, 2.264, 19.797], [-2.672, -0.077, 20.846], [-1.823, 4.49, 20.822], [-3.316, -2.952, 20.839], [-4.676, 1.207, 21.814], [-0.916, 1.945, 21.958]]}}, {"contact_face": "(111)", "contact_strains_percent": [-4.0, -4.0], "area_angstrom2": 38.4, "formula": "C126Ga20O14Pd16", "electron_barrier_eV": 4.23, "hole_barrier_eV": 1.07, "interface_energy_J_per_m2": -2.85, "k_mesh": [6, 6, 1], "largest_force_eV_per_angstrom": 0.293, "relaxation_settled": true, "thickest_mixed_layer_angstrom": 0.0, "contact_atoms": 36, "contact_atoms_over_3.6_angstrom_from_the_semiconductors": 28, "structure_from_the_learned_potential": {"lattice_angstrom": [[-1.259, 6.541, 0.0], [-5.035, -4.361, 0.0], [-1.665, -0.52, 34.948]], "species": ["Ga", "Ga", "Ga", "Pd", "Pd", "Pd", "Pd", "Ga", "Ga", "Ga", "Ga", "O", "O", "O", "O", "O", "O", "O", "C", "C", "C", "C", "C", "C", "C", "C", "C", "C", "C", "C", "C", "C", "C", "C", "C", "C", "C", "C", "C", "C", "C", "C", "C", "C", "C", "C", "C", "C", "C", "C", "C", "C", "C", "C", "C", "C", "C", "C", "C", "C", "C", "C", "C", "C", "C", "C", "C", "C", "C", "C", "C", "C", "C", "C", "C", "C", "C", "C", "C", "C", "C", "C", "C", "C", "C", "C", "C", "C", "C", "C", "C", "C", "C", "C", "C", "C", "C", "C", "C", "C", "C", "C", "C", "C", "C", "C", "C", "C", "C", "C", "C", "C", "C", "C", "C", "C", "C", "C", "C", "C", "C", "C", "C", "C", "C", "C", "C", "C", "C", "C", "C", "C", "C", "C", "C", "C", "C", "C", "C", "C", "C", "C", "C", "C", "O", "O", "O", "O", "O", "O", "O", "Ga", "Ga", "Ga", "Ga", "Pd", "Pd", "Pd", "Pd", "Ga", "Ga", "Ga", "Ga", "Pd", "Pd", "Pd", "Ga", "Pd", "Ga", "Ga", "Ga", "Pd", "Pd", "Pd", "Ga", "Pd"], "cartesian_positions_angstrom": [[-3.76, 1.791, -14.203], [-4.839, -2.799, -14.18], [-1.628, 5.142, -14.186], [-4.624, -0.452, -13.323], [-3.755, 4.166, -13.231], [-1.885, 0.495, -13.137], [-5.455, 2.074, -12.433], [-2.518, 1.706, -11.017], [-1.258, -0.732, -11.032], [-3.723, -2.41, -11.003], [-5.05, 0.012, -10.979], [-5.04, -1.509, -9.906], [-2.553, -1.434, -9.888], [-3.726, 0.724, -9.885], [-1.237, 0.773, -9.891], [-2.531, 3.069, -9.872], [-1.274, 5.084, -9.845], [-5.025, 2.776, -9.837], [-2.518, 2.922, -8.501], [-5.03, -1.456, -8.487], [-3.77, 0.732, -8.479], [-1.263, 0.74, -8.489], [-2.522, -1.453, -8.478], [-5.039, 2.891, -8.479], [-1.263, 5.085, -8.452], [-2.518, 1.461, -7.966], [-1.262, -0.719, -7.965], [-3.778, -0.725, -7.965], [-1.255, 3.63, -7.953], [-3.78, 3.636, -7.957], [-5.038, -2.904, -7.967], [-5.034, 1.449, -7.942], [-3.778, 3.636, -6.42], [-1.261, -0.726, -6.425], [-3.779, -0.723, -6.425], [-2.517, 1.458, -6.423], [-1.251, 3.632, -6.418], [-5.037, -2.906, -6.428], [-5.033, 1.45, -6.412], [-2.519, -0.0, -5.906], [-2.515, 4.361, -5.908], [-3.777, 2.18, -5.901], [-3.778, -2.175, -5.906], [-1.257, 2.183, -5.9], [-1.259, 6.541, -5.907], [-5.033, 0.001, -5.9], [-2.518, 0.004, -4.364], [-2.521, 4.364, -4.366], [0.002, 0.004, -4.366], [-3.776, 2.184, -4.363], [-3.781, -2.18, -4.364], [-1.26, 2.184, -4.358], [-5.037, -0.001, -4.363], [-5.038, -1.453, -3.848], [-1.259, 5.09, -3.848], [-3.777, 0.73, -3.85], [-5.032, 2.911, -3.85], [-1.26, 0.73, -3.85], [-2.519, 2.91, -3.848], [-2.523, -1.45, -3.854], [-5.036, -1.454, -2.313], [-1.259, 5.088, -2.313], [-3.777, 0.727, -2.313], [-5.036, 2.907, -2.313], [-1.259, 0.727, -2.313], [-2.518, 2.907, -2.313], [-2.518, -1.454, -2.313], [-3.777, -0.727, -1.799], [-5.036, 1.454, -1.799], [-2.518, 1.454, -1.799], [-3.777, 3.634, -1.799], [-5.036, -2.907, -1.799], [-1.259, 3.634, -1.799], [-1.259, -0.727, -1.799], [-3.777, -0.727, -0.257], [-5.036, 1.454, -0.257], [-2.518, 1.454, -0.257], [-3.777, 3.634, -0.257], [-5.036, -2.907, -0.257], [-1.259, 3.634, -0.257], [-1.259, -0.727, -0.257], [-2.518, 0.0, 0.257], [-3.777, 2.18, 0.257], [-1.259, 2.18, 0.257], [-2.518, 4.361, 0.257], [-3.777, -2.18, 0.257], [-5.036, 0.0, 0.257], [-1.259, 6.541, 0.257], [-2.518, 0.0, 1.799], [-3.777, 2.18, 1.799], [-1.259, 2.18, 1.799], [-2.518, 4.361, 1.799], [-3.777, -2.18, 1.799], [-5.036, 0.0, 1.799], [-1.259, 6.541, 1.799], [-1.259, 0.727, 2.313], [-2.518, 2.907, 2.313], [-5.036, -1.454, 2.313], [-1.259, 5.088, 2.313], [-2.518, -1.454, 2.313], [-3.777, 0.727, 2.313], [-5.036, 2.907, 2.313], [-1.26, 0.726, 3.853], [-2.52, 2.903, 3.848], [-5.039, -1.453, 3.85], [-1.268, 5.087, 3.851], [-2.519, -1.451, 3.849], [-3.777, 0.728, 3.849], [-5.041, 2.907, 3.85], [-3.777, 3.633, 4.357], [-3.781, -0.724, 4.361], [-5.04, 1.451, 4.362], [-1.261, 3.632, 4.362], [-2.519, 1.45, 4.362], [-5.04, -2.904, 4.363], [-1.263, -0.726, 4.364], [-3.778, 3.635, 5.897], [-3.784, -0.727, 5.898], [-1.263, 3.632, 5.902], [-5.039, 1.453, 5.905], [-2.521, 1.452, 5.904], [-5.04, -2.906, 5.906], [-1.267, -0.73, 5.906], [-3.776, -2.18, 6.409], [-5.043, -0.001, 6.418], [-3.775, 2.183, 6.414], [-6.305, 2.179, 6.421], [-2.526, -0.002, 6.425], [-1.265, 2.178, 6.424], [-2.519, 4.358, 6.419], [-3.778, -2.181, 7.934], [-3.775, 2.186, 7.946], [-5.043, -0.002, 7.951], [-1.265, 2.181, 7.96], [-2.523, 4.357, 7.96], [-5.042, -4.361, 7.967], [-2.526, -0.002, 7.972], [-5.034, 2.909, 8.442], [-5.024, -1.466, 8.473], [-2.522, -1.462, 8.469], [-2.515, 2.906, 8.481], [-3.796, 0.737, 8.484], [-1.265, 5.084, 8.487], [-1.271, 0.733, 8.485], [-4.893, -1.542, 9.832], [-5.037, 2.907, 9.83], [-3.927, 0.818, 9.848], [-2.499, -1.443, 9.881], [-2.482, 2.874, 9.893], [-1.29, 5.074, 9.906], [-1.318, 0.76, 9.901], [-1.0, 3.534, 10.98], [-2.787, 0.058, 10.968], [-5.032, -4.308, 11.016], [-3.798, 3.61, 11.016], [-4.384, -0.66, 13.003], [-5.148, 3.097, 13.057], [-2.252, 3.732, 13.071], [-1.47, -0.055, 13.115], [-3.297, 1.56, 13.367], [-0.665, 1.956, 14.663], [-2.807, -1.648, 14.757], [-5.733, 0.808, 14.535], [-5.022, 2.775, 15.865], [-2.936, 0.723, 15.698], [-2.221, 3.559, 15.874], [-0.906, -0.534, 16.707], [-4.624, -1.301, 16.948], [-4.477, 1.065, 17.737], [-1.733, 1.99, 17.779], [-3.929, 3.918, 17.851], [-2.501, -0.214, 18.772], [-1.613, 4.37, 18.757], [-4.786, -3.729, 18.759], [-4.627, -1.321, 19.674], [-3.395, 2.314, 19.846]]}, "structure_relaxed_in_r2scan": {"lattice_angstrom": [[-1.259, 6.541, 0.0], [-5.035, -4.361, 0.0], [-1.605, -0.511, 35.021]], "species": ["Ga", "Ga", "Ga", "Pd", "Pd", "Pd", "Pd", "Ga", "Ga", "Ga", "Ga", "O", "O", "O", "O", "O", "O", "O", "C", "C", "C", "C", "C", "C", "C", "C", "C", "C", "C", "C", "C", "C", "C", "C", "C", "C", "C", "C", "C", "C", "C", "C", "C", "C", "C", "C", "C", "C", "C", "C", "C", "C", "C", "C", "C", "C", "C", "C", "C", "C", "C", "C", "C", "C", "C", "C", "C", "C", "C", "C", "C", "C", "C", "C", "C", "C", "C", "C", "C", "C", "C", "C", "C", "C", "C", "C", "C", "C", "C", "C", "C", "C", "C", "C", "C", "C", "C", "C", "C", "C", "C", "C", "C", "C", "C", "C", "C", "C", "C", "C", "C", "C", "C", "C", "C", "C", "C", "C", "C", "C", "C", "C", "C", "C", "C", "C", "C", "C", "C", "C", "C", "C", "C", "C", "C", "C", "C", "C", "C", "C", "C", "C", "C", "C", "O", "O", "O", "O", "O", "O", "O", "Ga", "Ga", "Ga", "Ga", "Pd", "Pd", "Pd", "Pd", "Ga", "Ga", "Ga", "Ga", "Pd", "Pd", "Pd", "Ga", "Pd", "Ga", "Ga", "Ga", "Pd", "Pd", "Pd", "Ga", "Pd"], "cartesian_positions_angstrom": [[-3.828, 1.783, -14.266], [-4.87, -2.791, -14.267], [-1.714, 5.171, -14.262], [-4.704, -0.442, -13.342], [-3.826, 4.165, -13.245], [-1.927, 0.497, -13.141], [-5.49, 2.082, -12.445], [-2.486, 1.69, -11.022], [-1.268, -0.702, -11.034], [-3.707, -2.415, -10.998], [-5.051, 0.039, -10.978], [-5.049, -1.504, -9.919], [-2.552, -1.42, -9.891], [-3.728, 0.738, -9.884], [-1.234, 0.774, -9.869], [-2.542, 3.057, -9.882], [-1.291, 5.088, -9.853], [-5.017, 2.77, -9.838], [-2.52, 2.922, -8.509], [-5.032, -1.46, -8.496], [-3.766, 0.73, -8.48], [-1.256, 0.735, -8.476], [-2.519, -1.455, -8.481], [-5.033, 2.892, -8.482], [-1.261, 5.09, -8.46], [-2.516, 1.463, -7.973], [-1.261, -0.723, -7.964], [-3.776, -0.728, -7.971], [-1.257, 3.635, -7.97], [-3.778, 3.637, -7.962], [-5.033, -2.904, -7.961], [-5.032, 1.453, -7.953], [-3.775, 3.638, -6.424], [-1.259, -0.727, -6.423], [-3.778, -0.722, -6.425], [-2.519, 1.455, -6.429], [-1.257, 3.633, -6.426], [-5.032, -2.907, -6.424], [-5.031, 1.452, -6.422], [-2.517, -0.0, -5.909], [-2.516, 4.362, -5.906], [-3.776, 2.183, -5.908], [-3.775, -2.176, -5.91], [-1.258, 2.181, -5.914], [-1.256, 6.54, -5.91], [-5.037, 0.003, -5.907], [-2.518, -0.001, -4.367], [-2.513, 4.358, -4.365], [0.001, 0.002, -4.369], [-3.773, 2.182, -4.367], [-3.773, -2.18, -4.369], [-1.255, 2.178, -4.372], [-5.037, -0.002, -4.367], [-5.034, -1.456, -3.853], [-1.257, 5.091, -3.853], [-3.776, 0.727, -3.854], [-5.033, 2.908, -3.855], [-1.258, 0.725, -3.854], [-2.511, 2.903, -3.853], [-2.513, -1.455, -3.855], [-5.036, -1.454, -2.313], [-1.259, 5.088, -2.313], [-3.777, 0.727, -2.313], [-5.036, 2.907, -2.313], [-1.259, 0.727, -2.313], [-2.518, 2.907, -2.313], [-2.518, -1.454, -2.313], [-3.777, -0.727, -1.799], [-5.036, 1.454, -1.799], [-2.518, 1.454, -1.799], [-3.777, 3.634, -1.799], [-5.036, -2.907, -1.799], [-1.259, 3.634, -1.799], [-1.259, -0.727, -1.799], [-3.777, -0.727, -0.257], [-5.036, 1.454, -0.257], [-2.518, 1.454, -0.257], [-3.777, 3.634, -0.257], [-5.036, -2.907, -0.257], [-1.259, 3.634, -0.257], [-1.259, -0.727, -0.257], [-2.518, 0.0, 0.257], [-3.777, 2.18, 0.257], [-1.259, 2.18, 0.257], [-2.518, 4.361, 0.257], [-3.777, -2.18, 0.257], [-5.036, 0.0, 0.257], [-1.259, 6.541, 0.257], [-2.518, 0.0, 1.799], [-3.777, 2.18, 1.799], [-1.259, 2.18, 1.799], [-2.518, 4.361, 1.799], [-3.777, -2.18, 1.799], [-5.036, 0.0, 1.799], [-1.259, 6.541, 1.799], [-1.259, 0.727, 2.313], [-2.518, 2.907, 2.313], [-5.036, -1.454, 2.313], [-1.259, 5.088, 2.313], [-2.518, -1.454, 2.313], [-3.777, 0.727, 2.313], [-5.036, 2.907, 2.313], [-1.26, 0.729, 3.854], [-2.52, 2.906, 3.853], [-5.036, -1.454, 3.855], [-1.254, 5.089, 3.854], [-2.517, -1.454, 3.853], [-3.778, 0.724, 3.853], [-5.038, 2.906, 3.853], [-3.777, 3.633, 4.365], [-3.776, -0.728, 4.369], [-5.032, 1.456, 4.375], [-1.261, 3.634, 4.365], [-2.52, 1.451, 4.366], [-5.036, -2.908, 4.368], [-1.256, -0.726, 4.361], [-3.771, 3.641, 5.903], [-3.773, -0.725, 5.91], [-1.258, 3.634, 5.907], [-5.034, 1.453, 5.916], [-2.511, 1.457, 5.907], [-5.033, -2.911, 5.91], [-1.26, -0.726, 5.904], [-3.771, -2.179, 6.417], [-5.037, -0.001, 6.427], [-3.769, 2.187, 6.415], [-6.299, 2.176, 6.43], [-2.516, 0.004, 6.429], [-1.253, 2.182, 6.43], [-2.512, 4.364, 6.427], [-3.768, -2.183, 7.945], [-3.771, 2.186, 7.95], [-5.037, 0.004, 7.965], [-1.258, 2.179, 7.971], [-2.517, 4.361, 7.977], [-5.036, -4.36, 7.978], [-2.522, 0.0, 7.978], [-5.032, 2.908, 8.457], [-5.017, -1.457, 8.476], [-2.517, -1.452, 8.491], [-2.511, 2.908, 8.491], [-3.791, 0.741, 8.49], [-1.26, 5.09, 8.503], [-1.268, 0.73, 8.494], [-4.89, -1.533, 9.829], [-5.037, 2.898, 9.842], [-3.912, 0.806, 9.852], [-2.48, -1.45, 9.904], [-2.466, 2.862, 9.898], [-1.289, 5.08, 9.922], [-1.313, 0.762, 9.903], [-0.987, 3.528, 10.985], [-2.777, 0.061, 10.978], [-5.039, -4.29, 11.033], [-3.789, 3.577, 11.017], [-4.409, -0.695, 13.043], [-5.104, 3.088, 13.096], [-2.257, 3.7, 13.088], [-1.468, -0.098, 13.108], [-3.28, 1.511, 13.321], [-0.643, 1.927, 14.69], [-2.813, -1.653, 14.81], [-5.756, 0.856, 14.488], [-4.988, 2.762, 15.886], [-2.889, 0.744, 15.663], [-2.156, 3.611, 15.882], [-0.884, -0.514, 16.741], [-4.593, -1.27, 16.999], [-4.432, 1.094, 17.754], [-1.704, 2.013, 17.782], [-3.891, 3.958, 17.857], [-2.466, -0.171, 18.784], [-1.593, 4.379, 18.796], [-4.744, -3.697, 18.782], [-4.612, -1.283, 19.716], [-3.399, 2.327, 19.926]]}}, {"contact_face": "(111)", "contact_strains_percent": [-4.0, -4.0], "area_angstrom2": 38.4, "formula": "C140Ga20O14Pd16", "electron_barrier_eV": 4.23, "hole_barrier_eV": 1.07, "interface_energy_J_per_m2": -2.78, "k_mesh": [6, 6, 1], "largest_force_eV_per_angstrom": 0.293, "relaxation_settled": true, "thickest_mixed_layer_angstrom": 0.0, "contact_atoms": 36, "contact_atoms_over_3.6_angstrom_from_the_semiconductors": 28, "structure_from_the_learned_potential": {"lattice_angstrom": [[-1.259, -6.541, 0.0], [5.035, -4.361, 0.0], [-1.888, 2.761, 36.854]], "species": ["Ga", "Ga", "Ga", "Pd", "Pd", "Pd", "Pd", "Ga", "Ga", "Ga", "Ga", "O", "O", "O", "O", "O", "O", "O", "C", "C", "C", "C", "C", "C", "C", "C", "C", "C", "C", "C", "C", "C", "C", "C", "C", "C", "C", "C", "C", "C", "C", "C", "C", "C", "C", "C", "C", "C", "C", "C", "C", "C", "C", "C", "C", "C", "C", "C", "C", "C", "C", "C", "C", "C", "C", "C", "C", "C", "C", "C", "C", "C", "C", "C", "C", "C", "C", "C", "C", "C", "C", "C", "C", "C", "C", "C", "C", "C", "C", "C", "C", "C", "C", "C", "C", "C", "C", "C", "C", "C", "C", "C", "C", "C", "C", "C", "C", "C", "C", "C", "C", "C", "C", "C", "C", "C", "C", "C", "C", "C", "C", "C", "C", "C", "C", "C", "C", "C", "C", "C", "C", "C", "C", "C", "C", "C", "C", "C", "C", "C", "C", "C", "C", "C", "C", "C", "C", "C", "C", "C", "C", "C", "C", "C", "C", "C", "C", "C", "O", "O", "O", "O", "O", "O", "O", "Ga", "Ga", "Ga", "Ga", "Pd", "Pd", "Pd", "Pd", "Ga", "Ga", "Ga", "Ga", "Pd", "Pd", "Pd", "Ga", "Pd", "Ga", "Ga", "Ga", "Pd", "Pd", "Pd", "Ga", "Pd"], "cartesian_positions_angstrom": [[1.098, -7.2, -16.283], [4.188, -7.384, -16.271], [2.717, -4.642, -16.215], [0.012, -0.82, -15.34], [0.363, -4.974, -15.245], [2.495, -9.092, -15.245], [2.703, -6.446, -14.535], [3.754, -9.47, -13.127], [1.341, -8.023, -13.085], [-0.225, -1.554, -13.024], [1.446, -4.928, -13.0], [1.254, -2.23, -11.995], [0.003, -4.313, -11.948], [-1.218, -6.564, -11.947], [1.224, -6.524, -11.941], [2.542, -8.745, -11.89], [2.668, -4.298, -11.896], [3.653, -6.623, -11.886], [1.261, -2.184, -10.558], [2.539, -4.356, -10.536], [-1.253, -6.54, -10.536], [3.764, -6.549, -10.528], [1.262, -6.536, -10.534], [-0.001, -4.358, -10.532], [2.527, -8.724, -10.505], [0.002, -1.454, -10.028], [1.26, -7.993, -10.023], [1.264, -3.637, -10.024], [0.004, -5.813, -10.012], [2.519, -5.815, -10.001], [3.785, -3.635, -9.992], [3.781, -7.998, -9.992], [0.005, -1.46, -8.48], [1.262, -3.634, -8.478], [1.258, -7.997, -8.478], [0.004, -5.815, -8.474], [2.52, -5.818, -8.473], [3.785, -3.64, -8.467], [3.782, -7.998, -8.465], [0.004, -7.271, -7.965], [0.007, -2.911, -7.958], [2.522, -2.909, -7.961], [1.263, -5.09, -7.956], [2.517, -7.272, -7.958], [3.783, -5.092, -7.96], [3.782, -9.453, -7.95], [-0.004, -7.278, -6.424], [0.002, -2.916, -6.421], [2.519, -2.914, -6.419], [1.261, -5.091, -6.415], [2.516, -7.275, -6.42], [3.778, -5.098, -6.423], [3.778, -9.455, -6.416], [1.255, -6.55, -5.908], [2.523, -4.368, -5.909], [3.779, -6.55, -5.907], [1.259, -2.19, -5.905], [-1.26, -6.551, -5.904], [0.002, -4.369, -5.903], [2.518, -8.728, -5.904], [1.259, -6.547, -4.365], [0.001, -0.006, -4.364], [3.777, -6.548, -4.366], [2.516, -4.364, -4.368], [1.257, -2.185, -4.362], [-0.0, -4.367, -4.366], [2.518, -8.724, -4.362], [3.778, -3.641, -3.852], [1.257, -7.999, -3.85], [0.001, -5.82, -3.855], [3.78, -8.001, -3.847], [2.517, -5.82, -3.851], [1.255, -3.64, -3.852], [-0.001, -1.457, -3.85], [3.777, -3.634, -2.313], [1.259, -7.995, -2.313], [0.0, -5.814, -2.313], [3.777, -7.995, -2.313], [2.518, -5.814, -2.313], [1.259, -3.634, -2.313], [0.0, -1.454, -2.313], [3.777, -9.448, -1.799], [2.518, -7.268, -1.799], [1.259, -5.088, -1.799], [0.0, -2.907, -1.799], [3.777, -5.088, -1.799], [2.518, -2.907, -1.799], [0.0, -7.268, -1.799], [3.777, -9.448, -0.257], [2.518, -7.268, -0.257], [1.259, -5.088, -0.257], [0.0, -2.907, -0.257], [3.777, -5.088, -0.257], [2.518, -2.907, -0.257], [0.0, -7.268, -0.257], [0.0, -4.361, 0.257], [3.777, -6.541, 0.257], [2.518, -4.361, 0.257], [1.259, -2.18, 0.257], [0.0, 0.0, 0.257], [2.518, -8.722, 0.257], [1.259, -6.541, 0.257], [0.0, -4.361, 1.799], [3.777, -6.541, 1.799], [2.518, -4.361, 1.799], [1.259, -2.18, 1.799], [0.0, 0.0, 1.799], [2.518, -8.722, 1.799], [1.259, -6.541, 1.799], [1.259, -3.634, 2.313], [0.0, -1.454, 2.313], [3.777, -3.634, 2.313], [1.259, -7.995, 2.313], [0.0, -5.814, 2.313], [3.777, -7.995, 2.313], [2.518, -5.814, 2.313], [1.258, -3.634, 3.852], [-0.004, -1.449, 3.852], [3.776, -3.635, 3.851], [1.256, -7.996, 3.851], [-0.003, -5.812, 3.851], [3.777, -7.993, 3.852], [2.516, -5.813, 3.85], [3.771, -5.086, 4.365], [-0.002, -7.267, 4.361], [-0.0, -2.904, 4.361], [1.256, -5.087, 4.362], [3.775, -9.447, 4.363], [2.516, -7.267, 4.362], [2.517, -2.909, 4.366], [-0.006, -7.264, 5.9], [3.776, -5.086, 5.903], [0.0, -2.908, 5.902], [1.257, -5.084, 5.902], [2.526, -7.268, 5.9], [3.777, -9.45, 5.902], [2.513, -2.905, 5.907], [2.522, -8.721, 6.413], [1.262, -6.541, 6.411], [5.03, -4.363, 6.426], [3.782, -6.539, 6.424], [1.251, -2.177, 6.424], [-0.001, -4.361, 6.428], [2.517, -4.358, 6.421], [1.261, -6.537, 7.94], [2.523, -8.717, 7.942], [5.035, -4.362, 7.958], [3.779, -6.54, 7.967], [1.256, -2.179, 7.966], [2.517, -4.355, 7.96], [0.005, -4.369, 7.974], [1.258, -7.994, 8.441], [2.517, -5.807, 8.466], [3.779, -3.616, 8.478], [-0.002, -5.83, 8.492], [3.79, -7.999, 8.484], [-0.002, -1.45, 8.489], [1.26, -3.633, 8.498], [1.235, -8.005, 9.821], [-0.014, -5.957, 9.855], [3.789, -3.474, 9.841], [2.474, -5.773, 9.869], [3.845, -7.998, 9.894], [-0.042, -1.465, 9.907], [1.289, -3.659, 9.917], [2.484, -7.312, 10.952], [3.736, -4.84, 10.959], [0.056, -4.617, 11.027], [1.274, -2.138, 11.087], [0.73, -6.446, 12.791], [1.972, -8.918, 12.844], [3.642, -6.407, 12.908], [0.8, -3.693, 13.307], [4.676, -4.258, 13.527], [0.468, -8.158, 14.696], [3.588, -8.182, 14.697], [2.083, -5.481, 14.687], [3.216, -3.401, 15.618], [4.419, -6.018, 15.649], [-0.2, -5.848, 15.64], [0.796, -3.637, 16.544], [2.049, -7.267, 16.786], [3.078, -5.12, 17.64], [0.94, -0.912, 17.65], [3.382, -9.235, 17.636], [4.443, -7.058, 18.604], [0.664, -5.295, 18.604], [2.284, -2.916, 18.604], [2.023, -7.269, 19.537], [4.578, -4.371, 19.69]]}, "structure_relaxed_in_r2scan": {"lattice_angstrom": [[-1.259, -6.541, 0.0], [5.035, -4.361, 0.0], [-1.843, 2.682, 36.98]], "species": ["Ga", "Ga", "Ga", "Pd", "Pd", "Pd", "Pd", "Ga", "Ga", "Ga", "Ga", "O", "O", "O", "O", "O", "O", "O", "C", "C", "C", "C", "C", "C", "C", "C", "C", "C", "C", "C", "C", "C", "C", "C", "C", "C", "C", "C", "C", "C", "C", "C", "C", "C", "C", "C", "C", "C", "C", "C", "C", "C", "C", "C", "C", "C", "C", "C", "C", "C", "C", "C", "C", "C", "C", "C", "C", "C", "C", "C", "C", "C", "C", "C", "C", "C", "C", "C", "C", "C", "C", "C", "C", "C", "C", "C", "C", "C", "C", "C", "C", "C", "C", "C", "C", "C", "C", "C", "C", "C", "C", "C", "C", "C", "C", "C", "C", "C", "C", "C", "C", "C", "C", "C", "C", "C", "C", "C", "C", "C", "C", "C", "C", "C", "C", "C", "C", "C", "C", "C", "C", "C", "C", "C", "C", "C", "C", "C", "C", "C", "C", "C", "C", "C", "C", "C", "C", "C", "C", "C", "C", "C", "C", "C", "C", "C", "C", "C", "O", "O", "O", "O", "O", "O", "O", "Ga", "Ga", "Ga", "Ga", "Pd", "Pd", "Pd", "Pd", "Ga", "Ga", "Ga", "Ga", "Pd", "Pd", "Pd", "Ga", "Pd", "Ga", "Ga", "Ga", "Pd", "Pd", "Pd", "Ga", "Pd"], "cartesian_positions_angstrom": [[1.073, -7.085, -16.352], [4.124, -7.314, -16.401], [2.696, -4.556, -16.315], [-0.037, -0.729, -15.358], [0.356, -4.872, -15.256], [2.447, -9.006, -15.238], [2.683, -6.369, -14.565], [3.742, -9.47, -13.131], [1.359, -7.997, -13.083], [-0.242, -1.544, -13.037], [1.43, -4.919, -12.993], [1.243, -2.215, -12.016], [-0.009, -4.305, -11.948], [-1.226, -6.559, -11.953], [1.225, -6.51, -11.932], [2.539, -8.745, -11.894], [2.665, -4.292, -11.896], [3.649, -6.621, -11.892], [1.251, -2.177, -10.571], [2.532, -4.352, -10.537], [-1.26, -6.537, -10.55], [3.756, -6.548, -10.534], [1.253, -6.533, -10.528], [-0.009, -4.357, -10.536], [2.523, -8.728, -10.512], [-0.004, -1.444, -10.04], [1.256, -7.995, -10.033], [1.256, -3.624, -10.037], [-0.01, -5.811, -10.021], [2.514, -5.807, -10.002], [3.785, -3.634, -9.998], [3.774, -7.995, -9.994], [-0.0, -1.45, -8.487], [1.255, -3.628, -8.482], [1.253, -7.994, -8.48], [-0.004, -5.809, -8.481], [2.515, -5.805, -8.469], [3.779, -3.632, -8.47], [3.775, -7.995, -8.465], [-0.003, -7.263, -7.969], [-0.004, -2.9, -7.965], [2.517, -2.906, -7.966], [1.254, -5.084, -7.962], [2.513, -7.262, -7.965], [3.779, -5.082, -7.964], [3.775, -9.446, -7.952], [-0.009, -7.271, -6.424], [-0.004, -2.909, -6.422], [2.513, -2.905, -6.426], [1.254, -5.084, -6.421], [2.513, -7.265, -6.423], [3.773, -5.09, -6.423], [3.773, -9.448, -6.412], [1.251, -6.541, -5.914], [2.514, -4.358, -5.914], [3.773, -6.541, -5.908], [1.255, -2.184, -5.908], [-1.265, -6.542, -5.905], [-0.003, -4.36, -5.907], [2.51, -8.718, -5.909], [1.256, -6.539, -4.37], [-0.001, 0.003, -4.365], [3.778, -6.543, -4.367], [2.511, -4.358, -4.37], [1.257, -2.177, -4.365], [-0.004, -4.362, -4.372], [2.522, -8.72, -4.368], [3.772, -3.633, -3.856], [1.261, -7.994, -3.857], [-0.001, -5.81, -3.854], [3.78, -7.995, -3.852], [2.517, -5.814, -3.857], [1.25, -3.634, -3.856], [-0.003, -1.451, -3.853], [3.777, -3.634, -2.313], [1.259, -7.995, -2.313], [0.0, -5.814, -2.313], [3.777, -7.995, -2.313], [2.518, -5.814, -2.313], [1.259, -3.634, -2.313], [0.0, -1.454, -2.313], [3.777, -9.448, -1.799], [2.518, -7.268, -1.799], [1.259, -5.088, -1.799], [0.0, -2.907, -1.799], [3.777, -5.088, -1.799], [2.518, -2.907, -1.799], [0.0, -7.268, -1.799], [3.777, -9.448, -0.257], [2.518, -7.268, -0.257], [1.259, -5.088, -0.257], [0.0, -2.907, -0.257], [3.777, -5.088, -0.257], [2.518, -2.907, -0.257], [0.0, -7.268, -0.257], [0.0, -4.361, 0.257], [3.777, -6.541, 0.257], [2.518, -4.361, 0.257], [1.259, -2.18, 0.257], [0.0, 0.0, 0.257], [2.518, -8.722, 0.257], [1.259, -6.541, 0.257], [0.0, -4.361, 1.799], [3.777, -6.541, 1.799], [2.518, -4.361, 1.799], [1.259, -2.18, 1.799], [0.0, 0.0, 1.799], [2.518, -8.722, 1.799], [1.259, -6.541, 1.799], [1.259, -3.634, 2.313], [0.0, -1.454, 2.313], [3.777, -3.634, 2.313], [1.259, -7.995, 2.313], [0.0, -5.814, 2.313], [3.777, -7.995, 2.313], [2.518, -5.814, 2.313], [1.256, -3.631, 3.856], [-0.005, -1.452, 3.854], [3.773, -3.632, 3.856], [1.258, -7.994, 3.853], [-0.001, -5.813, 3.853], [3.778, -7.997, 3.853], [2.513, -5.813, 3.853], [3.772, -5.087, 4.368], [-0.003, -7.269, 4.363], [-0.004, -2.904, 4.367], [1.255, -5.084, 4.367], [3.775, -9.449, 4.369], [2.519, -7.268, 4.364], [2.515, -2.904, 4.37], [-0.006, -7.268, 5.904], [3.775, -5.086, 5.911], [-0.004, -2.909, 5.91], [1.255, -5.083, 5.905], [2.518, -7.267, 5.904], [3.772, -9.451, 5.911], [2.514, -2.905, 5.91], [2.517, -8.718, 6.417], [1.256, -6.536, 6.414], [5.032, -4.363, 6.432], [3.775, -6.54, 6.426], [1.252, -2.18, 6.426], [-0.004, -4.364, 6.43], [2.513, -4.356, 6.421], [1.263, -6.539, 7.947], [2.525, -8.722, 7.952], [5.029, -4.367, 7.97], [3.781, -6.544, 7.973], [1.253, -2.181, 7.974], [2.519, -4.36, 7.964], [0.003, -4.366, 7.981], [1.26, -7.993, 8.444], [2.52, -5.809, 8.472], [3.779, -3.616, 8.496], [-0.002, -5.829, 8.493], [3.786, -7.996, 8.496], [-0.003, -1.452, 8.505], [1.264, -3.635, 8.494], [1.229, -7.993, 9.827], [-0.019, -5.96, 9.856], [3.781, -3.473, 9.86], [2.472, -5.772, 9.871], [3.822, -7.996, 9.912], [-0.044, -1.471, 9.924], [1.286, -3.663, 9.906], [2.461, -7.29, 10.971], [3.744, -4.846, 10.968], [0.05, -4.605, 11.008], [1.282, -2.162, 11.072], [0.633, -6.405, 12.805], [1.853, -8.877, 12.858], [3.538, -6.315, 12.935], [0.672, -3.639, 13.252], [4.595, -4.22, 13.632], [0.412, -8.106, 14.796], [3.488, -8.124, 14.725], [1.993, -5.412, 14.743], [3.162, -3.338, 15.629], [4.327, -5.989, 15.641], [-0.264, -5.796, 15.652], [0.756, -3.595, 16.617], [2.025, -7.211, 16.917], [3.094, -5.065, 17.689], [0.891, -0.887, 17.664], [3.363, -9.213, 17.678], [4.43, -7.036, 18.663], [0.652, -5.282, 18.648], [2.276, -2.892, 18.66], [2.018, -7.252, 19.638], [4.591, -4.333, 19.777]]}}], "notes_on_the_results": {"notes": ["the search could add or remove atoms at the chemical potentials given, as if from a reservoir, and the interface energy includes what that gained; had the two crystals been their only source, with pure elements left over, the same cells would give −2.29 J/m², or less if those elements reacted in turn"]}, "run_times": ["structure search with the learned potential PET-MAD, 3 runs (176 to 204 atoms): 1,071 to 1,247 s each on 16 vCPUs (AMD EPYC, Intel Xeon).", "r²SCAN relaxation in our DFT code, 3 runs (176 to 204 atoms): 166 to 484 s each on 16 vCPUs (AMD EPYC, Intel Xeon).", "r²SCAN single point in our DFT code, 3 runs (176 to 204 atoms): 733 to 1,690 s each on 16 vCPUs (AMD EPYC)."]}